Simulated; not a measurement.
{"formula": "ScTi2N2", "space_group": "Immm", "property": "plasma frequency and Fermi velocity", "method": {"name": "r²SCAN", "program": "The DFT code and BoltzTraP2 26.3.1", "known_error": "In our tests on 28 metals, its plasma frequencies missed the measured ones by 13% in the median and were mostly too high, most of all in the magnets Fe and FeSn, at 1.7 and 2.6 times the measured."}, "notes": ["BoltzTraP2 interpolated the bands from 598 irreducible k-points. The sums over the Fermi surface are at 300 K, without spin–orbit coupling. The plasma frequency is Drude's, unscreened. All electrons are taken to have one mean free path λ, which isn't calculated. Correlations that make electrons heavier are left out."], "values": {"plasma_frequency_eV": 3.96, "rms_fermi_velocity_1e5_m_per_s": 3.76, "resistivity_times_mean_free_path_1e-16_ohm_m2": 12.6, "lowest_plasma_frequency_eV": 3.77, "highest_plasma_frequency_eV": 4.27, "resistivity_times_mean_free_path_along_best_axis_1e-16_ohm_m2": 11.0, "resistivity_times_mean_free_path_along_worst_axis_1e-16_ohm_m2": 13.8}, "structure": {"cell": {"a": 3.111, "b": 4.126, "c": 9.604}, "sites": [["Sc", "2a", 0, 0, 0], ["Ti", "4i", 0, 0, 0.3107], ["N", "4j", 0.5, 0, 0.1678]], "relaxed_in": "r²SCAN", "starting_structure": "a calculated one from the Alexandria database"}, "ground_state": {"method": "r²SCAN", "program": "dft", "energy_above_hull_meV_per_atom": 49, "magnetic_order": "none"}, "notes_on_the_results": {"notes": ["The plasma frequency is 4.27 eV along a, 3.83 along b and 3.77 along c, with a root mean square of 3.96.", "The resistivity times λ is 11.0 × 10⁻¹⁶ Ω m² along a, 13.4 along c and 13.8 along b, with a harmonic mean of 12.6."]}, "run_times": {"this_property": ["r²SCAN single point with band energies, 3 runs (5 atoms, 800 k-points): from 7 s (bands at 192 k-points) to 14 s (bands at 598 k-points) on 4 vCPUs (AMD EPYC), summing to 32 s.", "BoltzTraP2, band interpolation and Boltzmann transport, 2 runs (5 atoms, 3 bands): 4 s (192 irreducible k-points) and 4 s (598 irreducible k-points) on 4 vCPUs (AMD EPYC).", "Together these used 2.7 vCPU-minutes."]}}